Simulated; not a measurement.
{"formula": "MgAu5In2", "space_group": "I4/mmm", "property": "orbital make-up of the electronic states", "method": {"name": "r²SCAN, with Löwdin's projections of the states", "program": "our DFT code", "known_error": "In our tests on 61 crystals, our DFT code and VASP agreed within 0.05 eV on a centre and 1 point on a share nine times in ten, but another choice of orbitals often changes a share by 10 to 60% of itself, and typically moves a centre by 0.1 eV, or by 0.3 for an early metal's d and 0.7 for a metal's p."}, "notes": ["Our DFT code projects the states on free atoms' orbitals, made orthogonal by Löwdin's method, and our own script averages over energy, so counts and shares are approximate.", "A shell's centre is the mean energy of the middle 80% of its filled states, over all its element's atoms, and its marks are the means around their 10% and 90% points. Its count includes its share of the bonds, so a formally empty shell has one too.", "Energies are from the Fermi level, and states are counted down to −12 eV, or −17 for In 5s and In 5p. A shell may have gaps between its marks, so its centre is a mean and needn't be a level. Weight in a distant band can pull a mark far out, and the centre too.", "Densities of states are of both spins, and are converged to about 5%, except beside narrow peaks and in dips. Those at the Fermi level are averaged over about 0.1 eV, so beside a steep edge they take in its tail.", "These states are calculated without spin–orbit coupling, which would split Au 5d and In 5p."], "caution": "Some of these results are doubtful; see the notes after them.", "values": {"filled_shells": {"Au 5d": {"electrons_per_atom": 9.7, "centre_eV": -4.92, "lower_mark_eV": -6.4, "upper_mark_eV": -3.2}, "In 5s": {"electrons_per_atom": 1.2, "centre_eV": -6.17, "lower_mark_eV": -9.7, "upper_mark_eV": -1.0}, "In 5p": {"electrons_per_atom": 2.4, "centre_eV": -4.4, "lower_mark_eV": -8.4, "upper_mark_eV": -0.8}}, "states_at_the_fermi_level_per_eV_per_atom": 0.28, "mean_states_per_eV_per_atom_in_ranges_from_the_fermi_level": {"−1.5 to 0 eV": 0.28, "−0.3 to 0 eV": 0.26, "0 to 0.3 eV": 0.29, "0 to 1.5 eV": 0.31}, "shares_at_the_fermi_level_percent": {"In 5p": 24, "Au 5d": 17, "In 5s": 14, "the rest": 45}, "states_at_the_fermi_level_per_eV_per_atom_of_its_element": {"Au 5d": 0.076, "In 5s": 0.15, "In 5p": 0.27}}, "structure": {"cell": {"a": 4.526, "c": 14.557}, "sites": [["Mg", "2a", 0, 0, 0], ["Au", "2b", 0, 0, 0.5], ["Au", "8g", 0, 0.5, 0.1204], ["In", "4e", 0, 0, 0.2531]], "relaxed_in": "r²SCAN", "starting_structure": "a calculated one from the Alexandria database"}, "ground_state": {"method": "r²SCAN", "program": "our DFT code", "energy_above_hull_meV_per_atom": 109, "magnetic_order": "none"}, "notes_on_the_results": {"notes": ["Within 1.5 eV of the Fermi level the density of states, per eV and atom and averaged over about 0.1 eV, is highest (0.36) at +0.55 eV. Within 1.5 eV of the Fermi level it is lowest (0.24) at −0.60 eV.", "The rest of the states lies in shells that aren't named, such as most elements' outer s, or in no orbital, as between the atoms. At the Fermi level it is so large that the named shells are a poor description. Most metals' empty p shells aren't projected on, so their neighbours' counts and shares take in part of that weight.", "The remaining notes are on the crystal's structure and ground state.", "Started from a learned potential's guess instead, DFT relaxes the crystal into another form, with space group I4/mmm and 18.91 Å³ per atom, which is 10 meV per atom lower, and which the energy above the hull doesn't count."]}, "run_times": {"this_property": ["Our DFT code, r²SCAN single point with density of states (8 atoms, 8×8×8 k-mesh, 15×15×15 k-mesh for the density of states): 22 s on 16 vCPUs (AMD EPYC)."]}}